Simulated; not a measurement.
{"material": "amorphous Hf₀.₇Ga₀.₃O₁.₈₅ on 4H-SiC", "family": "amorphous insulators on GaN and silicon carbide", "design": {"channel": "4H-SiC", "host": "Hf", "guest": "Ga", "share": 0.3, "nitrogen": 0}, "what": "one cell of amorphous Hf₀.₇Ga₀.₃O₁.₈₅", "formula": "Ga12Hf28O74", "method": "Quenched from the melt with the learned potential PET-MAD, which also gave the vibrations, and relaxed with its cell in r²SCAN (our DFT code). The gap with vibrations is from one snapshot, so its difference from the gap at rest is noisy. A gap is at Γ. It passes over one filled level for every 20 anions, and up to as many empty ones that are spread over fewer than ten atoms. The optical permittivity is from r²SCAN in VASP.", "check_against_measurements": {"summary": "Barriers for holes were compared with 18 photoemission values from three groups, mostly of simple oxides on GaN. A change of insulator within one group's values was 0.63 eV off, against 1.03 eV for predicting no change, but among the metal oxides alone it was hardly better than predicting no change. Barriers for electrons failed the same check (1.6 eV off, no better than no change), and oxynitrides, the interface's own dipole and the other properties are unchecked.", "properties": {"barrier for holes": {"bar": "missed, with an error in a change of 0.63 eV, where 0.5 was allowed and predicting no change gives 1.03", "least_change_taken_as_resolved": "0.65 eV"}}, "failed": {"barrier for electrons": "an error in a change of 1.63 eV, against a bar of 0.50 and 1.60 for predicting no change"}}, "known_limit": "Against 12 measured cases on GaN and SiC, ten of this method's conduction edges were within about 0.8 eV, as often high as low. MgO's was about 3 eV too low, and that of an oxide of Al and Ti 1.5 eV too high. So a change in the barrier for electrons between insulators was no better than predicting none.", "caveats": ["By our own rule, a cell is partly crystallised if its cations' strongest Bragg peak is over half a perfect crystal's. Glassy ones have 0.15 to 0.4 of it, and some lie between.", "The hybrid's gaps of these glasses can miss those of real films by about 2 eV either way. Silica's is 9.9 eV against a measured 8.9 (Afanas'ev and Stesmans, 2000), and MgO's barriers on GaN are 2.3 eV for holes and 0.1 for electrons, against a measured 1.2 and 2.8 (Supardan and colleagues, 2019)."], "quench_ps": 14.7, "partly_crystallised": false, "density_g_cm3": 7.878, "optical_permittivity_zz": 3.953, "gap_ev": {"r2scan": 4.337, "hse06": 5.438, "dielectric_dependent_pbe0": 6.215, "dielectric_dependent_pbe0_with_vibrations": 5.965}, "cations": {"Ga": {"anions_around": 4.5, "median_bond_angstrom": 1.881}, "Hf": {"anions_around": 6.321, "median_bond_angstrom": 2.109}}, "largest_force_left_ev_angstrom": 0.024, "structure_from_learned_potential": {"lattice_angstrom": [[11.393, 0.0, 0.0], [0.0, 11.393, 0.0], [0.0, 0.0, 11.393]], "sites_fractional": [["O", 0.2177, 0.6281, 0.7235], ["O", 0.1798, 0.5599, 0.4175], ["O", 0.9836, 0.557, 0.2394], ["O", 0.6157, 0.1465, 0.4146], ["Hf", 0.4456, 0.1019, 0.4601], ["Hf", 0.112, 0.1428, 0.4728], ["Ga", 0.9982, 0.1588, 0.2143], ["Hf", 0.8634, 0.3565, 0.5605], ["O", 0.2349, 0.8002, 0.5062], ["O", 0.1308, 0.1196, 0.6496], ["O", 0.4187, 0.1007, 0.8977], ["Hf", 0.8652, 0.425, 0.2845], ["O", 0.2114, 0.2405, 0.3488], ["O", 0.0555, 0.8095, 0.2262], ["O", 0.0483, 0.8828, 0.9796], ["Hf", 0.6238, 0.8875, 0.0356], ["Ga", 0.9424, 0.7096, 0.2891], ["O", 0.4033, 0.0806, 0.2751], ["O", 0.5929, 0.679, 0.3458], ["Ga", 0.7036, 0.8137, 0.3369], ["O", 0.8348, 0.332, 0.1358], ["Hf", 0.7792, 0.6441, 0.9409], ["O", 0.5069, 0.9973, 0.6082], ["Hf", 0.5057, 0.1617, 0.0542], ["O", 0.1932, 0.9983, 0.8316], ["O", 0.3238, 0.8552, 0.707], ["Hf", 0.2537, 0.1455, 0.206], ["O", 0.7636, 0.7357, 0.4878], ["O", 0.4723, 0.9162, 0.4043], ["O", 0.0013, 0.3067, 0.2837], ["O", 0.618, 0.2327, 0.1823], ["O", 0.1257, 0.2142, 0.0961], ["O", 0.6499, 0.0976, 0.7829], ["Hf", 0.1308, 0.2857, 0.714], ["O", 0.1465, 0.4317, 0.8071], ["O", 0.369, 0.2555, 0.124], ["O", 0.4613, 0.2185, 0.6028], ["O", 0.2893, 0.4258, 0.9779], ["O", 0.2211, 0.0142, 0.0672], ["Hf", 0.6768, 0.4491, 0.7481], ["Hf", 0.2605, 0.6213, 0.5507], ["Hf", 0.7867, 0.1078, 0.4349], ["O", 0.4882, 0.4912, 0.1724], ["Hf", 0.1366, 0.876, 0.3747], ["O", 0.4279, 0.6623, 0.5238], ["O", 0.3129, 0.2837, 0.7715], ["O", 0.8191, 0.2403, 0.9322], ["O", 0.7703, 0.5448, 0.0828], ["Hf", 0.6197, 0.6299, 0.5146], ["O", 0.4038, 0.6253, 0.8465], ["Hf", 0.171, 0.9486, 0.66], ["Hf", 0.0729, 0.0672, 0.9615], ["Hf", 0.929, 0.8479, 0.8477], ["O", 0.4551, 0.966, 0.0722], ["O", 0.0939, 0.2197, 0.8769], ["O", 0.6621, 0.0589, 0.0299], ["O", 0.7486, 0.5112, 0.602], ["Hf", 0.4237, 0.8425, 0.5534], ["Ga", 0.3265, 0.9773, 0.9362], ["O", 0.5549, 0.2741, 0.9357], ["Hf", 0.4833, 0.2181, 0.7818], ["Hf", 0.8848, 0.859, 0.5522], ["O", 0.7272, 0.2933, 0.6769], ["Ga", 0.8673, 0.3926, 0.9892], ["O", 0.2101, 0.4432, 0.2079], ["O", 0.7974, 0.9339, 0.4012], ["O", 0.5779, 0.7802, 0.6205], ["Hf", 0.1743, 0.8221, 0.0927], ["O", 0.9953, 0.7655, 0.4329], ["O", 0.1294, 0.3187, 0.5353], ["O", 0.3019, 0.8173, 0.9534], ["Hf", 0.6449, 0.936, 0.7054], ["Ga", 0.2868, 0.7377, 0.8162], ["O", 0.6946, 0.4691, 0.289], ["O", 0.5605, 0.8648, 0.8583], ["Ga", 0.3527, 0.4213, 0.1276], ["O", 0.1727, 0.6555, 0.0628], ["O", 0.7989, 0.8372, 0.714], ["O", 0.4339, 0.2856, 0.396], ["O", 0.8054, 0.4708, 0.8659], ["Hf", 0.6273, 0.5962, 0.187], ["Ga", 0.4389, 0.3692, 0.5441], ["Hf", 0.7782, 0.1676, 0.101], ["Ga", 0.5351, 0.7047, 0.8734], ["Ga", 0.1463, 0.3417, 0.9696], ["Hf", 0.126, 0.4023, 0.3744], ["O", 0.9361, 0.1895, 0.4911], ["O", 0.5601, 0.4552, 0.4813], ["O", 0.7932, 0.7226, 0.2354], ["O", 0.9344, 0.679, 0.8847], ["Ga", 0.4371, 0.9211, 0.2416], ["O", 0.5042, 0.4085, 0.7497], ["O", 0.2716, 0.0312, 0.4971], ["Hf", 0.8201, 0.1622, 0.7732], ["O", 0.279, 0.8588, 0.2452], ["O", 0.0449, 0.969, 0.5026], ["O", 0.0276, 0.8493, 0.6927], ["O", 0.7674, 0.3089, 0.4137], ["O", 0.9383, 0.0874, 0.0786], ["Ga", 0.1001, 0.5342, 0.1252], ["O", 0.9528, 0.4536, 0.4442], ["O", 0.655, 0.6215, 0.8099], ["O", 0.9292, 0.0364, 0.8401], ["O", 0.79, 0.03, 0.6073], ["Hf", 0.3197, 0.4664, 0.7946], ["O", 0.595, 0.6994, 0.0313], ["O", 0.023, 0.4351, 0.0206], ["Hf", 0.598, 0.3202, 0.3409], ["O", 0.6033, 0.875, 0.2145], ["O", 0.3215, 0.459, 0.6069], ["O", 0.1045, 0.0544, 0.2963], ["O", 0.8388, 0.1271, 0.2655], ["O", 0.7793, 0.8312, 0.9627], ["O", 0.9458, 0.2869, 0.7034]]}, "structure_after_r2scan": {"lattice_angstrom": [[11.274, 0.027, 0.022], [0.027, 11.512, -0.071], [0.022, -0.071, 11.399]], "sites_fractional": [["O", 0.2137, 0.6302, 0.7239], ["O", 0.1827, 0.5561, 0.421], ["O", 0.984, 0.5555, 0.2444], ["O", 0.6161, 0.1465, 0.4134], ["Hf", 0.4455, 0.1027, 0.4605], ["Hf", 0.11, 0.1422, 0.474], ["Ga", 0.9979, 0.1595, 0.2149], ["Hf", 0.8647, 0.3533, 0.5626], ["O", 0.2369, 0.7996, 0.503], ["O", 0.1315, 0.1189, 0.6499], ["O", 0.4171, 0.1013, 0.8953], ["Hf", 0.8664, 0.4238, 0.2912], ["O", 0.2137, 0.2387, 0.3527], ["O", 0.0531, 0.8122, 0.2257], ["O", 0.048, 0.884, 0.9791], ["Hf", 0.6257, 0.8878, 0.0337], ["Ga", 0.9434, 0.709, 0.2898], ["O", 0.4045, 0.0804, 0.274], ["O", 0.5922, 0.678, 0.3449], ["Ga", 0.7028, 0.8113, 0.3348], ["O", 0.8382, 0.3315, 0.1416], ["Hf", 0.7804, 0.6445, 0.9352], ["O", 0.5038, 0.9985, 0.6078], ["Hf", 0.5057, 0.1595, 0.0532], ["O", 0.1935, 0.9967, 0.8311], ["O", 0.3243, 0.854, 0.7048], ["Hf", 0.2539, 0.1473, 0.207], ["O", 0.7661, 0.734, 0.485], ["O", 0.4752, 0.918, 0.4019], ["O", 0.0023, 0.3042, 0.2901], ["O", 0.6173, 0.2331, 0.1819], ["O", 0.125, 0.2155, 0.0978], ["O", 0.6509, 0.0984, 0.7821], ["Hf", 0.133, 0.2842, 0.7159], ["O", 0.1441, 0.4318, 0.8064], ["O", 0.3699, 0.2557, 0.1257], ["O", 0.4623, 0.2206, 0.6024], ["O", 0.287, 0.4242, 0.9786], ["O", 0.2209, 0.0154, 0.0675], ["Hf", 0.676, 0.4511, 0.7461], ["Hf", 0.261, 0.6228, 0.5526], ["Hf", 0.7857, 0.1019, 0.4332], ["O", 0.4866, 0.496, 0.1666], ["Hf", 0.1369, 0.8766, 0.3738], ["O", 0.43, 0.663, 0.5269], ["O", 0.3131, 0.2849, 0.772], ["O", 0.8184, 0.2453, 0.9361], ["O", 0.7719, 0.5419, 0.0758], ["Hf", 0.6207, 0.6305, 0.5133], ["O", 0.4025, 0.6264, 0.8453], ["Hf", 0.1711, 0.9496, 0.6589], ["Hf", 0.0731, 0.0681, 0.9614], ["Hf", 0.9296, 0.8485, 0.8465], ["O", 0.4551, 0.9677, 0.0693], ["O", 0.094, 0.219, 0.8781], ["O", 0.6649, 0.0576, 0.0309], ["O", 0.749, 0.5096, 0.5997], ["Hf", 0.4242, 0.8439, 0.5494], ["Ga", 0.3281, 0.9768, 0.9366], ["O", 0.5549, 0.2719, 0.9379], ["Hf", 0.4845, 0.2187, 0.7827], ["Hf", 0.8848, 0.8577, 0.5522], ["O", 0.7262, 0.294, 0.6797], ["Ga", 0.8596, 0.4018, 0.9974], ["O", 0.2099, 0.4411, 0.21], ["O", 0.7997, 0.9306, 0.3946], ["O", 0.5806, 0.785, 0.6157], ["Hf", 0.173, 0.8222, 0.0917], ["O", 0.9987, 0.7652, 0.4326], ["O", 0.1268, 0.3161, 0.5383], ["O", 0.3016, 0.818, 0.952], ["Hf", 0.6443, 0.9376, 0.7041], ["Ga", 0.2854, 0.7396, 0.8139], ["O", 0.6936, 0.468, 0.2861], ["O", 0.5599, 0.8645, 0.8585], ["Ga", 0.353, 0.4197, 0.1269], ["O", 0.1706, 0.6563, 0.0676], ["O", 0.7985, 0.8378, 0.7146], ["O", 0.4342, 0.2854, 0.3962], ["O", 0.8045, 0.4698, 0.8639], ["Hf", 0.6285, 0.5953, 0.1851], ["Ga", 0.4384, 0.3695, 0.5441], ["Hf", 0.778, 0.1704, 0.102], ["Ga", 0.5345, 0.7059, 0.8736], ["Ga", 0.1423, 0.3418, 0.9708], ["Hf", 0.1289, 0.4001, 0.3784], ["O", 0.9322, 0.186, 0.4941], ["O", 0.5584, 0.4566, 0.4805], ["O", 0.7928, 0.7172, 0.2337], ["O", 0.9359, 0.6802, 0.8777], ["Ga", 0.4378, 0.9221, 0.2398], ["O", 0.5034, 0.4084, 0.7555], ["O", 0.2712, 0.0294, 0.4959], ["Hf", 0.8213, 0.1669, 0.7798], ["O", 0.2795, 0.8602, 0.2431], ["O", 0.0437, 0.9691, 0.5017], ["O", 0.0281, 0.8504, 0.6903], ["O", 0.7677, 0.3102, 0.4155], ["O", 0.9382, 0.0871, 0.0788], ["Ga", 0.1009, 0.5338, 0.1284], ["O", 0.9545, 0.4523, 0.4492], ["O", 0.655, 0.6241, 0.8045], ["O", 0.9279, 0.0372, 0.8399], ["O", 0.7856, 0.0213, 0.6009], ["Hf", 0.3182, 0.4681, 0.7966], ["O", 0.5979, 0.6993, 0.0294], ["O", 0.0208, 0.4372, 0.0234], ["Hf", 0.5993, 0.3198, 0.3415], ["O", 0.603, 0.8717, 0.2113], ["O", 0.3213, 0.4609, 0.6091], ["O", 0.1042, 0.0561, 0.297], ["O", 0.8378, 0.1281, 0.2658], ["O", 0.7811, 0.8305, 0.9611], ["O", 0.9457, 0.2832, 0.7056]]}, "run_times": ["r²SCAN and HSE06 on the channel's crystal in our DFT code (8 atoms): 8 s on 16 vCPUs (Intel Xeon).", "melt, quench and vibrations of the glass with PET-MAD, 6 runs (114 atoms): 1,248 to 3,515 s each on 4 vCPUs (AMD EPYC, Intel Xeon).", "r²SCAN relaxation of the glass in our DFT code, 6 runs (114 atoms): 141 to 385 s each on 16 vCPUs (AMD EPYC).", "levels of the glass in our DFT code, once with HSE06 and twice with dielectric-dependent PBE0, 6 runs (114 atoms): 635 to 1,113 s each on 16 vCPUs (AMD EPYC, Intel Xeon).", "melt and quench of the insulator on the channel with PET-MAD, 10 runs (277 atoms): 1,128 to 1,745 s each on 16 vCPUs (AMD EPYC).", "r²SCAN relaxation of the stack in our DFT code, 10 runs (373 atoms): 254 to 435 s each on 16 vCPUs (Intel Xeon)."]}